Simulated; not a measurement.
{"formula": "RbYP2O7", "space_group": "P2_1/c", "property": "relaxed structure and formation energy", "method": {"name": "r²SCAN", "program": "dft", "known_error": "On oxides and halides in our tests, it missed measured formation enthalpies by 0.07 eV per atom and volumes by 1% on average. Its competing phases and elements may have used any of our builds. Put on one zero, their energies agreed within 0.13 meV per atom in nine of ten, but about one magnetic run in fifty ended in another state."}, "notes": ["A learned potential took the relaxation's first steps, and DFT finished it. No distortion of lower symmetry was looked for, except any that an order of spins or orbitals brings, so the crystal may be unstable against one.", "The hull is built from a list of measured and predicted phases of these elements, in the same method. Most of those were relaxed by a learned potential and then loosely by DFT, which in a few left the potential's cell as it was.", "In our tests the cohesive energies of 22 transition metals missed by 0.4 eV per atom on average, and a compound carries its elements' errors in proportion.", "A label such as P1 counts that element's sites, in the structure's order.", "The formation energy is relative to bcc Rb, hcp Y (ferromagnetic in r²SCAN, unlike the real metal; the moments lower that metal by about 40 meV per Y atom), black P (measured enthalpies usually start from red P or else from white P, which lies higher) and O₂ molecules.", "Our list of phases has no other structure of this formula, so none was compared.", "The gap in r²SCAN is typically 20 to 30% too narrow, by our tests."], "values": {"formation_energy_eV_per_atom": -2.912, "energy_above_hull_meV_per_atom": 0, "cohesive_energy_eV_per_atom": 5.78, "band_gap_eV": 5.8, "gap_is_direct": false, "least_direct_gap_eV": 5.86, "density_g_per_cm3": 3.25, "volume_Å3_per_atom": 16.18, "magnetic_order": "none", "dimensions_of_bonding": 3, "is_polar": false, "nearest_neighbours_Å": {"P–O": 1.5, "Y–O": 2.2, "Rb–O": 2.94}, "neighbours": {"Rb": "10 O at 2.94 to 3.51 Å [2 more O at 3.96 to 4.02 Å]", "Y": "6 O at 2.20 to 2.28 Å [YO₆ octahedron, angles 82 to 101°]", "P1 and P2": "4 O at 1.50 to 1.62 Å", "O1 and O2": "1 P at 1.52 Å, 1 Y at 2.26 to 2.28 Å and 2 Rb at 2.94 to 3.13 Å", "O3 and O5": "1 P at 1.50 to 1.51 Å, 1 Y at 2.20 to 2.24 Å and 1 Rb at 3.41 to 3.51 Å", "O4": "2 P at 1.62 Å (128° apart) and 1 Rb at 3.45 Å", "O6": "1 P at 1.52 Å, 1 Y at 2.23 Å and 2 Rb at 3.31 and 3.45 Å", "O7": "1 P at 1.52 Å, 1 Y at 2.25 Å and 1 Rb at 2.96 Å"}, "shortest_distances_of_other_pairs_Å": {"Rb–P": 3.63}, "lowest_mixture_of_other_formulas": [{"formula": "YPO4", "space_group": "I4_1/amd", "share_of_atoms": 0.545, "formation_energy_eV_per_atom": -3.301, "structure_is_from": "the Materials Project"}, {"formula": "RbPO3", "space_group": "P2_1/c", "share_of_atoms": 0.455, "formation_energy_eV_per_atom": -2.446, "structure_is_from": "the Materials Project"}], "energy_above_that_mixture_meV_per_atom": 0}, "measured": ["Measured at 293 K: a = 7.706 Å, b = 10.927 Å, c = 8.649 Å and β = 105.31° (European Journal of Solid State and Inorganic Chemistry 30, 483, 1993; COD 4030518). The relaxed volume is 1.4% larger. In the measured cell, the relaxed fractional coordinates put every atom within 0.12 Å of its measured place.", "Measured: volume 15.96 Å³/atom (293 K, diffraction)."], "structure": {"cell": {"a": 7.723, "b": 10.994, "c": 8.703, "beta": 105.52}, "sites": [["Rb", "4e", 0.188, 0.1775, 0.0623], ["Y", "4e", 0.2332, 0.5963, 0.2512], ["P", "4e", 0.1294, 0.6018, 0.815], ["P", "4e", 0.4372, 0.639, 0.687], ["O", "4e", 0.0098, 0.5043, 0.7155], ["O", "4e", 0.0755, 0.7283, 0.7473], ["O", "4e", 0.138, 0.5931, 0.9894], ["O", "4e", 0.3301, 0.5737, 0.8014], ["O", "4e", 0.332, 0.6104, 0.5175], ["O", "4e", 0.3776, 0.0813, 0.7667], ["O", "4e", 0.4492, 0.7264, 0.2279]], "relaxed_in": "r²SCAN", "before_relaxation": {"source": "a measured one from the Crystallography Open Database", "space_group": "P2_1/c", "cell": {"a": 7.706, "b": 10.927, "c": 8.649, "beta": 105.31}, "sites": [["Rb", "4e", 0.1911, 0.1813, 0.0577], ["Y", "4e", 0.2345, 0.5975, 0.2505], ["P", "4e", 0.1293, 0.5998, 0.8159], ["P", "4e", 0.4366, 0.6383, 0.6846], ["O", "4e", 0.008, 0.5018, 0.7163], ["O", "4e", 0.0723, 0.731, 0.746], ["O", "4e", 0.151, 0.5975, 0.9887], ["O", "4e", 0.3341, 0.5701, 0.804], ["O", "4e", 0.342, 0.6114, 0.5146], ["O", "4e", 0.3757, 0.078, 0.7612], ["O", "4e", 0.4585, 0.7251, 0.2265]]}}, "notes_on_the_results": {"notes": ["Through its 6 O, Y shares corners with 6 P. Through its 4 O, each P shares corners with 3 Y and 1 P (P–O–P 128°). That count leaves out Rb.", "The relaxed crystal is itself among the listed phases, one from the Materials Project, and the Materials Project or the COD lists a sample in its space group.", "No moments survive from a start with parallel spins.", "The band gap is indirect, from the zone-boundary point k = (0.5, 0, 0) to Γ. The least direct gap lies at Γ. Here k is in the reciprocal axes of the conventional cell."]}, "run_times": {"relaxation_and_ground_state": ["The learned potential PET-MAD, first guess at the structure, which DFT may not use (44 atoms): 18 s on 4 vCPUs (AMD EPYC).", "r²SCAN single point (44 atoms, 12 k-points, spin-polarised): 27 s on 4 vCPUs (AMD EPYC 9R45).", "r²SCAN single point (44 atoms, 60 k-points): 12 s on 16 vCPUs (AMD EPYC).", "r²SCAN relaxation (44 atoms, 12 k-points, 6 steps): 98 s on 4 vCPUs (Intel Xeon Platinum 8488C).", "r²SCAN single point with band energies (44 atoms, 16 k-points, bands at 69 k-points): 4 s on one H100 GPU.", "r²SCAN single point with band energies (44 atoms, 16 k-points, bands at 20 k-points): 30 s on 4 vCPUs (AMD EPYC 9R45).", "Together these used 15 vCPU-minutes and 4 s of an H100."]}}